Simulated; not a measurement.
{"formula": "BeSnAsP", "space_group": "I2_12_12_1", "property": "second-order optical susceptibility", "method": {"name": "r²SCAN perturbation theory to third order, for the electrons at low frequency with the ions held", "program": "The DFT code, with our own scripts for the figures over directions", "known_error": "In our tests on CdTe, ZnGeP₂, GaAs and ZnO, whose gaps in r²SCAN are under 1.5 eV, the largest entries were 1.2, 1.2, 1.35 and 3.2 times those measured with infrared light (ZnO's by Zu et al., arXiv:2304.14532), and a smaller entry was far rougher."}, "notes": ["The response has local fields but no excitons, and keeps r²SCAN's own gap, which is about 1.0 eV on its k-mesh, though a mesh can miss the band edges.", "d is half of χ⁽²⁾, in Voigt's notation with x, y and z along a, b and c. Symmetry, and Kleinman's at low frequency, gives the entries that aren't listed, and all change sign in the inverted crystal.", "A powder's d is Kurtz and Perry's root mean square over orientations, which ignores phase matching. The largest d is a size, without its sign.", "A direction in square brackets is a lattice vector's.", "The values leave out spin–orbit coupling."], "values": {"powder_d_pm_per_V": 31.4, "largest_d_with_pump_and_harmonic_polarised_alike_pm_per_V": 42.8, "light_polarised_for_that_d": "along [221]", "d_pm_per_V": {"d14": -37.1}, "refractive_indices_for_light_polarised": {"along a": 3.304, "along b": 3.292, "along c": 3.186}, "miller_ratio_pm_per_V": 0.035}, "structure": {"cell": {"a": 5.509, "b": 5.508, "c": 11.087}, "sites": [["Be", "4c", 0, 0.25, 0.1321], ["Sn", "4c", 0, 0.25, 0.6268], ["As", "4b", 0.25, 0.443, 0], ["P", "4a", 0.2026, 0, 0.25]], "relaxed_in": "r²SCAN", "starting_structure": "a calculated one from the Open Quantum Materials Database"}, "ground_state": {"method": "r²SCAN", "program": "dft", "energy_above_hull_meV_per_atom": 8, "magnetic_order": "none"}, "notes_on_the_results": {"notes": ["Miller's ratio is the powder's d over the cube of the mean linear susceptibility. The run bounds its own numerical error at 0.17 pm/V in an entry of d.", "The remaining notes are on the crystal's structure and ground state.", "At its size, the gap in r²SCAN is typically 20 to 40% too narrow, by our tests, and can be under half the real one."]}, "run_times": {"this_property": ["r²SCAN DFPT Raman tensors and χ⁽²⁾ with their ground state (8 atoms, 4×4×4 k-mesh, 11×11×11 k-mesh for the density and further k-points of its own for the field's response): 3.2 min on 16 vCPUs (AMD EPYC)."]}}